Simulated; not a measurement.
{"formula": "LaNiC2", "space_group": "Amm2", "property": "sound speeds, the Debye temperature, and rough estimates of the thermal conductivity", "method": {"name": "Christoffel's equation for sound, starting from the crystal as relaxed in vdW-DF2", "program": "VASP 6.6.1", "run_in": "vdW-DF2", "by_quantity": ["Debye temperature, longitudinal speed of sound, transverse speed of sound: vdW-DF2, from the elastic constants"], "in_general": "The elastic constants, from strained cells in the ground state's own method, give the speeds and the Debye temperature. Cahill's model gives the conductivity of a glass, and Slack's formula a rough one for the crystal, with no scattering calculated and the anharmonicity guessed from Poisson's ratio. In our test on 51 measured crystals, with r²SCAN's elastic constants, Slack's was typically off by a factor of 2.6, either way. The ground state's own program gives the stresses. Our own scripts fit the elastic constants to them, and apply the published formulas."}, "values": {"longitudinal_sound_speed_of_a_polycrystal_in_km/s": 5.59, "shear_sound_speed_of_a_polycrystal_in_km/s": 3.17, "Debye_mean_of_the_sound_speeds_in_km/s": 3.51, "highest_sound_speed_in_any_direction_in_km/s": 6.28, "lowest_sound_speed_in_any_direction_in_km/s": 2.86, "acoustic_impedance_of_a_polycrystal_in_MRayl": 33.9, "Debye_temperature_from_the_elastic_constants_in_K": 422, "least_lattice_thermal_conductivity_at_300_K_by_Cahill's_model_in_W/(m_K)": 0.96, "lattice_thermal_conductivity_at_300_K_by_Slack's_formula_in_W/(m_K)": null}, "structure": {"cell": {"a": 4.091, "b": 4.643, "c": 6.381}, "sites": [["La", "2a", 0, 0, 0], ["Ni", "2b", 0.5, 0, 0.3816], ["C", "4e", 0.5, 0.1446, 0.6946]], "relaxed_in": "vdW-DF2", "starting_structure": "a calculated one from the Materials Project"}, "notes_on_the_results": {"notes": ["Sound, from the elastic constants by VASP's vdW-DF2: in a polycrystal 5.59 km/s lengthwise and 3.17 in shear, from a bulk modulus of 108 GPa, a shear modulus of 61.1 GPa and a density of 6.07 g/cm³. Its acoustic impedance is 33.9 MRayl.", "The three waves' speeds in km/s are 5.00, 3.20 and 2.90 along a; 6.28, 3.56 and 2.90 along b; 5.49, 3.56 and 3.20 along c. Over all directions they range from 2.86 to 6.28.", "Debye temperature: 422 K, from a mean speed of 3.51 km/s, which is over the single crystal's directions and weights the slowest waves most.", "Cahill's model gives 0.96 W/(m K) at 300 K for the conductivity that its lattice would have as a glass, which is roughly the least that it could have.", "In vdW-DF2 it is a metal, whose electrons carry and scatter heat, so Slack's estimate is left out."]}, "run_times": {"this_calculation": ["The learned potential PET-OMat, finite-difference Hessian to precondition DFT's relaxation, 6 runs (4 atoms): 10 to 11 s each on 4 vCPUs (AMD EPYC), summing to 62 s.", "VASP, vdW-DF2 relaxation in a fixed cell for the elastic constants, 6 runs (4 atoms, 6,498 k-points): from 40 min (3 steps) to 68 min (5 steps) on 16 vCPUs, summing to 4.7 h.", "Together these used 76 vCPU-hours."]}}